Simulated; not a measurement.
{"formula": "CuNb2O6", "space_group": "Pbcn", "property": "Raman spectrum", "method": {"name": "harmonic modes at Γ, from force constants by displacements in r²SCAN, and Raman tensors by perturbation theory in PBEsol, with Placzek's formula for a powder's areas at 532 nm and 300 K, off resonance", "program": "The DFT code, with our own scripts for the modes, their symmetries and their areas", "known_error": "In our tests on 11 magnets with a gap, ten of them with a U, half of 62 measured Raman lines were met within 1.2%, and nine in ten within 3.8%."}, "notes": ["Strongest means of largest area. Widths aren't calculated, and a narrow line may stand taller.", "At third order the DFT code takes a magnet only in a GGA without a U, whose gap is usually far too narrow, and the response may then be several times too large. So the lines' areas, the permittivity and any longitudinal frequency are unsettled, and nothing that rests on them counts as a value.", "Scattering by magnons is left out.", "The remaining notes are on the crystal's structure and ground state.", "r²SCAN can choose the wrong magnetic order, or give one to a crystal that really has none."], "caution": "Some of these results are doubtful; see the notes after them.", "values": {"lines_allowed_by_symmetry": 54, "strongest_line_cm-1": null, "strongest_line_percent_of_area": null, "strongest_line_efficiency_1e-9_per_cm_per_sr": null, "total_efficiency_1e-9_per_cm_per_sr": null, "lines": [{"frequency_cm-1": 64, "symmetry": "Ag", "area_percent_of_strongest": null, "kinetic_energy_and_motion": "Nb 72%, O 28%"}, {"frequency_cm-1": 130, "symmetry": "Ag", "area_percent_of_strongest": null, "kinetic_energy_and_motion": "Cu 40%, Nb 32%, O 27%"}, {"frequency_cm-1": 162, "symmetry": "Ag", "area_percent_of_strongest": null, "kinetic_energy_and_motion": "O 57%, Nb 40%"}, {"frequency_cm-1": 254, "symmetry": "Ag", "area_percent_of_strongest": null, "kinetic_energy_and_motion": "Nb 52%, O 47%"}, {"frequency_cm-1": 306, "symmetry": "Ag", "area_percent_of_strongest": null, "kinetic_energy_and_motion": "O 57%, Cu 22%, Nb 21%"}, {"frequency_cm-1": 363, "symmetry": "Ag", "area_percent_of_strongest": null, "kinetic_energy_and_motion": "O 76%, Nb 17%"}, {"frequency_cm-1": 420, "symmetry": "B3g", "area_percent_of_strongest": null, "kinetic_energy_and_motion": "O 76%, Nb 22%; stretches Nb–O"}, {"frequency_cm-1": 500, "symmetry": "Ag", "area_percent_of_strongest": null, "kinetic_energy_and_motion": "O 96%; stretches Nb–O"}, {"frequency_cm-1": 898, "symmetry": "Ag", "area_percent_of_strongest": null, "kinetic_energy_and_motion": "O 88%; stretches Nb–O"}, {"frequency_cm-1": 899, "symmetry": "B2g", "area_percent_of_strongest": null, "kinetic_energy_and_motion": "O 88%; stretches Nb–O"}], "other_lines_cm-1": [74, 118, 123, 127, 133, 144, 151, 166, 169, 174, 191, 207], "optical_modes_by_where_symmetry_allows_them": {"Raman": "13Ag + 14B1g + 13B2g + 14B3g", "infrared": "13B1u + 12B2u + 13B3u", "neither Raman nor infrared": "13Au"}, "mean_electronic_permittivity_in_PBEsol": null}, "structure": {"cell": {"a": 14.133, "b": 5.605, "c": 5.138}, "sites": [["Cu", "4c", 0, 0.1694, 0.25], ["Nb", "8d", 0.1594, 0.3151, 0.7106], ["O", "8d", 0.0843, 0.09, 0.8449], ["O", "8d", 0.0919, 0.399, 0.3918], ["O", "8d", 0.2408, 0.3687, 0.0366]], "relaxed_in": "r²SCAN", "starting_structure": "a measured one from the Crystallography Open Database"}, "ground_state": {"method": "r²SCAN", "program": "dft", "energy_above_hull_meV_per_atom": 6, "magnetic_order": "antiferromagnetic"}, "notes_on_the_results": {"notes": ["Of the 54 lines, 10 are described in full, and 32 of the highest aren't listed at all.", "By the unsettled areas, the line of largest area, at 162 cm⁻¹ and of symmetry Ag, has an efficiency of 4342 × 10⁻⁹ per cm and steradian, and 19% of the area of all the lines. Together, they have 22279 in the same unit.", "With a least direct gap of only 0.72 eV in PBEsol, the Raman strengths are rough, and in our test a gap of 1.2 eV gave ZnO the wrong strongest line. They grow fast as a gap narrows, so any error in the gap shows in them, and a laser of 2.33 eV that is near the real gap, or above it, gives other strengths, by resonance.", "A separate calculation of its harmonic spectrum, by frozen waves, found no imaginary mode at its own wavevectors.", "The remaining notes are on the crystal's structure and ground state.", "Without a U, the gap in r²SCAN of a compound with moments on an open d shell can be several times too narrow."]}, "run_times": {"this_property": ["r²SCAN finite-difference Γ-point phonons with their ground state (36 atoms, 60 k-points, spin-polarised): 47 min on 16 vCPUs (AMD EPYC).", "PBEsol single point (36 atoms, 24 k-points, spin-polarised): 93 s on 4 vCPUs (AMD EPYC).", "PBEsol single point (36 atoms, 100 k-points, spin-polarised): 52 s on 16 vCPUs (AMD EPYC).", "PBEsol DFPT Raman tensors and χ⁽²⁾ with their ground state (36 atoms, 40 k-points, 256-point k-mesh for the field's response in a reduced basis, spin-polarised): 74 min on 32 vCPUs (Intel Xeon).", "PBEsol single point with band energies, 3 runs (36 atoms, 100 k-points, spin-polarised): from 42 s (bands at 14 k-points) to 3.9 min (bands at 86 k-points) on 16 vCPUs, summing to 5.3 min.", "Together these used 54 vCPU-hours."]}}